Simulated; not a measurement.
{"formula": "BiSnO2F", "space_group": "P2_1/m", "property": "refractive index and optical absorption", "method": {"name": "r²SCAN with spin–orbit coupling, by independent particles, with the shift that would give HSE06's gap without the coupling, and without excitons, local fields or phonons", "program": "dft", "known_error": "In our tests it missed 15 measured gaps of compounds of Tl, Pb or Bi by 0.4 eV on average, mostly too low, and eight refractive indices were 4% too high."}, "notes": ["Each transition is smeared by 0.1 eV, which limits how well an onset is placed.", "The remaining notes are on the crystal's structure and ground state.", "With spin–orbit coupling a gap in r²SCAN is usually too narrow, so it needn't be nearer the real one than the gap without."], "caution": "The crystal's structure or ground state is in some doubt; see the notes after the results.", "structure": {"cell": {"a": 5.821, "b": 3.78, "c": 10.124, "beta": 130.1}, "sites": [["Bi", "2e", 0.1598, 0.25, 0.3802], ["Sn", "2e", 0.6696, 0.25, 0.8677], ["O", "2e", 0.1197, 0.25, 0.1202], ["O", "2e", 0.6187, 0.25, 0.6297], ["F", "2e", 0.81, 0.25, 0.4586]], "relaxed_in": "r²SCAN", "starting_structure": "a calculated one from the Alexandria database"}, "values": {"refractive_index_at_long_wavelengths": 2.29, "electronic_permittivity": 5.23, "refractive_index_at_589_nm": 2.45, "refractive_index_at_589_nm_by_polarisation": {"at 9° from c": 2.38, "along b": 2.45, "nearly perpendicular to the bc plane": 2.53}, "birefringence_at_long_wavelengths": 0.062, "birefringence_at_589_nm": 0.15, "abbe_number": null, "onset_of_direct_absorption_at_1_per_μm_eV": 2.71, "onset_above_band_gap_eV": 0.48, "onset_of_direct_absorption_at_10_per_μm_eV": 2.9, "direct_absorption_at_589_nm_per_μm": 0, "efficiency_of_an_ideal_solar_cell_0.5_μm_thick_by_direct_absorption_percent": 6.8}, "ground_state": {"method": "r²SCAN", "program": "dft", "energy_above_hull_meV_per_atom": 152, "magnetic_order": "none"}, "notes_on_the_results": {"notes": ["Every transition is moved up by 0.49 eV, which without the coupling would make the least direct gap 3.07 eV, as in HSE06. The coupling narrows r²SCAN's least direct gap by 0.36 eV, to 2.22 eV, which the shift makes 2.71 eV. It narrows r²SCAN's band gap by 0.39 eV, and the same change turns the 2.61 eV in HSE06 into 2.22 eV.", "Some polarisation reaches 1 per μm at 2.71 eV, and at 2.87 eV all of them do, a spread of 0.16 eV. The first polarisation lies at 14° from a and the last along b, 90° apart.", "Up to 10 eV, the mean ε₂, smoothed by 0.1 eV, has peaks of 2.1 at 3.0 eV, 6.6 at 4.8 eV, 6.6 at 5.4 eV and 4.9 at 7.9 eV.", "The mean index rises by 0.2069 from 656 to 486 nm, for an Abbe number of 7.0, which doesn't count, since the crystal absorbs at or near those wavelengths.", "Sunlight (AM1.5G) offers 10.2 mA/cm² above the band gap of 2.22 eV, of which a film 500 nm thick on a mirror, with no reflection at its front, absorbs 3.9 by direct transitions. With only the radiative loss of a perfect absorber with that gap, a film's efficiency would be 6.8%. With so indirect a gap a real film also absorbs with a phonon's help, as silicon does, and could be far more efficient.", "Without the coupling, by the same functional and shift, absorption would reach 1 per μm at 3.07 eV, which is 0.46 eV above its band gap of 2.61 eV; the spread between polarisations would be 0.37 eV; the index at 589 nm would be 2.38; the Abbe number would be 11.4; a film's efficiency would be 3.1%.", "The remaining notes are on the crystal's structure and ground state.", "The crystal's relaxation moved far from the starting structure.", "Without spin–orbit coupling, a wide gap in r²SCAN of an oxide of Bi is typically within about 10% of the measured edge of absorption."]}, "run_times": {"this_property": ["r²SCAN single point, 2 runs (10 atoms): 8 s (60 k-points) and 16 s (240 k-points) on 4 vCPUs (AMD EPYC).", "HSE06 single point with band energies (10 atoms, 72 k-points, bands at 5 k-points): 26 s on 16 vCPUs (AMD EPYC).", "r²SCAN+SOC single point with band energies (10 atoms, 60 k-points, with a search for the band edges over many further k-points): 9 s on 16 vCPUs (AMD EPYC).", "r²SCAN+SOC single point with independent-particle optics (10 atoms, 96 k-points, 2,592-point k-mesh for the optics, 70 empty bands): 30 min on 16 vCPUs (AMD EPYC).", "r²SCAN single point with independent-particle optics (10 atoms, 96 k-points, 2,592-point k-mesh for the optics, 35 empty bands): 1.8 min on 16 vCPUs (AMD EPYC).", "r²SCAN single point with independent-particle optics (10 atoms, 96 k-points, 35 empty bands, k·p interpolation between the k-points): 4.3 min on 4 vCPUs (AMD EPYC).", "Together these used 9.0 vCPU-hours."]}}